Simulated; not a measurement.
{"formula": "C11H6O4", "space_group": "P-1", "property": "band gap under pressure", "method": {"name": "r²SCAN+rVV10, from cells of slightly less and more volume with the shape and atoms relaxed, at 0 K", "program": "dft", "known_error": "In our tests of r²SCAN on nine mostly stiff crystals without moments, the gap's dE/d ln V was on average 1.0 eV from the measured one and its dE/dP 7 meV per GPa, though a soft crystal's error per GPa can be many times that."}, "notes": ["Its molecules, chains or layers are only weakly bound to one another, so the modulus, and any slope per GPa, is rough.", "The remaining notes are on the crystal's structure and ground state.", "In a crystal of molecules, the gap in r²SCAN+rVV10 was typically 35 to 45% narrower than by G₀W₀ in our tests."], "caution": "Some of these results are doubtful; see the notes after them.", "structure": {"cell": {"a": 7.896, "b": 7.829, "c": 7.877, "alpha": 68.87, "beta": 85.08, "gamma": 61.75}, "sites": [["C", "2i", 0.0065, 0.1409, 0.1137], ["C", "2i", 0.0079, 0.4027, 0.8353], ["C", "2i", 0.0485, 0.9924, 0.7367], ["C", "2i", 0.0819, 0.4283, 0.3284], ["C", "2i", 0.0989, 0.6886, 0.0512], ["C", "2i", 0.1945, 0.0774, 0.1539], ["C", "2i", 0.2131, 0.3235, 0.882], ["C", "2i", 0.2754, 0.3513, 0.3789], ["C", "2i", 0.2715, 0.9047, 0.3336], ["C", "2i", 0.2939, 0.6092, 0.1041], ["C", "2i", 0.3808, 0.4414, 0.2667], ["H", "2i", 0.0018, 0.6396, 0.5859], ["H", "2i", 0.3104, 0.9499, 0.4344], ["H", "2i", 0.3423, 0.2216, 0.507], ["H", "2i", 0.3756, 0.6798, 0.018], ["H", "2i", 0.3935, 0.7632, 0.3247], ["H", "2i", 0.5324, 0.3812, 0.3053], ["O", "2i", 0.1099, 0.8683, 0.3898], ["O", "2i", 0.2006, 0.9956, 0.715], ["O", "2i", 0.3005, 0.1567, 0.0506], ["O", "2i", 0.3171, 0.3861, 0.7922]], "relaxed_in": "r²SCAN+rVV10", "starting_structure": "a measured one from the Crystallography Open Database"}, "values": {"gap_slope_with_pressure_meV_per_GPa": -80.6, "gap_slope_with_log_volume_eV": 1.16, "least_direct_gap_slope_with_log_volume_eV": 0.82, "hydrostatic_bulk_modulus_GPa": 14.5}, "ground_state": {"method": "r²SCAN+rVV10", "program": "dft", "energy_above_hull_meV_per_atom": 239, "band_gap_eV": 3.14, "magnetic_order": "none"}, "notes_on_the_results": {"notes": ["With 2% less and more volume (steps of 0.02 in ln V), and the shape and atoms relaxed, the pressure changes by +0.32 and −0.26 GPa, which is a bulk modulus of 14.5 GPa. Each 1% of volume changes a by 0.23%, b by 0.47% and c by 0.36%, and the angles too.", "The r²SCAN+rVV10 gap changes by −24 meV when squeezed and by +22 meV when stretched, so dE/d ln V is 1.16 eV and dE/dP is −80.6 meV per GPa.", "The least direct gap changes by −17 meV when squeezed and by +16 meV when stretched, so its dE/d ln V is 0.82 eV and its dE/dP is −56.5 meV per GPa.", "A slope of under 1 eV in the volume is within the method's error, so even its sign is unsure.", "The remaining notes are on the crystal's structure and ground state.", "Its volume ends 8% smaller than in the measured structure from which it began. The calculation leaves out thermal and zero-point expansion."]}, "run_times": {"this_property": ["r²SCAN+rVV10 relaxation in a fixed cell, 11 runs (42 atoms, 120 k-points): from 15 s (1 step) to 2.7 min (9 steps) on 16 vCPUs, summing to 9.1 min.", "r²SCAN+rVV10 single point with band energies, 3 runs (42 atoms, 3×3×3 k-mesh, bands at 83 k-points): 10 to 12 s each on 16 vCPUs (AMD EPYC), summing to 33 s.", "Together these used 2.6 vCPU-hours."]}}